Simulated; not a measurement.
{"formula": "BaSr4In", "space_group": "P4/mmm", "property": "orbital make-up of the electronic states", "method": {"name": "r²SCAN, with Löwdin's projections of the states", "program": "our DFT code", "known_error": "In our tests on 61 crystals, our DFT code and VASP agreed within 0.05 eV on a centre and 1 point on a share nine times in ten, but another choice of orbitals often changes a share by 10 to 60% of itself, and typically moves a centre by 0.1 eV, or by 0.3 for an early metal's d and 0.7 for a metal's p."}, "notes": ["Our DFT code projects the states on free atoms' orbitals, made orthogonal by Löwdin's method, and our own script averages over energy, so counts and shares are approximate."], "caution": "The crystal's structure or ground state is in some doubt; see the notes after the results.", "values": {"filled_shells": null, "shares_at_the_fermi_level_percent": null}, "structure": {"cell": {"a": 4.104, "c": 17.857}, "sites": [["Ba", "1a", 0, 0, 0], ["Sr", "2g", 0, 0, 0.3885], ["Sr", "2h", 0.5, 0.5, 0.1982], ["In", "1d", 0.5, 0.5, 0.5]], "relaxed_in": "r²SCAN", "starting_structure": "a calculated one from the Alexandria database"}, "ground_state": {"method": "r²SCAN", "program": "our DFT code", "energy_above_hull_meV_per_atom": 38, "magnetic_order": "antiferromagnetic"}, "notes_on_the_results": {"notes": ["A run for this analysis departs from the ground state's: the energy differs by over 25 meV per atom and a moment differs by 0.16 μB. So one of the two isn't converged, or they are in different states. For that reason its figures, which follow, don't count as the crystal's values. Filled states per atom, of the shells that this analysis covers, with their centre, and in brackets their mean energies around the 10% and the 90% mark: Ba 5p, 6.0 electrons at −14.68 eV (−14.92 to −14.48); In 5s, 1.7 electrons at −5.06 eV (−6.09 to −2.12); In 5p, 3.0 electrons at −1.13 eV (−2.66 to −0.22). Energies are from the Fermi level, and states are counted down to −17 eV. A shell may have gaps between its marks, and a little weight in a distant band can pull either one far out.", "A run for this analysis departs from the ground state's: the energy differs by over 25 meV per atom and a moment differs by 0.16 μB. So one of the two isn't converged, or they are in different states. For that reason its figures, which follow, don't count as the crystal's values. States at the Fermi level, per eV and per atom of each element: Ba 5d 0.507, Sr 4d 0.301, In 5s 0.014 and In 5p 0.326. So the states there are 21% Ba 5d, 49% Sr 4d, 1% In 5s, 13% In 5p and 17% in other orbitals. The d shells of Ba and Sr are wide enough to take in part of their neighbours' states, so their shares can be too high. All the states, of both spins, per eV and atom: 0.409 at the Fermi level. Below it they average 1.223 over 0.3 eV and 0.872 over 1.5 eV, and above it 1.085 and 1.311. Averaged over about 0.1 eV, the curve that gives those means has 1.180 at its own Fermi level, so the figures at the Fermi level depend much on how the states are smeared and sampled. Within 1.5 eV of the Fermi level, and averaged over about 0.1 eV, that density is highest (1.66) at +0.80 eV. It is lowest (0.52) at the lower end of that range.", "The remaining notes are on the crystal's structure and ground state.", "DFT often gives a metal weak moments that the real one lacks, so this one's may not be real."]}, "run_times": {"this_property": ["Our DFT code, r²SCAN single point with density of states, 8 runs (12 atoms, 768-point k-mesh for the density of states, spin-polarised): from 67 s (243 k-points) to 2.7 min (507 k-points) on 16 vCPUs (AMD EPYC), summing to 14 min.", "Of these, the runs added for the analysis of the shells (methods run: r²SCAN) used 1.9 vCPU-hours.", "Of these, the runs added for the analysis of the Fermi level (methods run: r²SCAN) used 1.8 vCPU-hours.", "A calculation may also rest on runs that weren't added for it."]}}